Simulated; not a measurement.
{"material": "amorphous Hf₆₈Si₃₂ oxide", "family": "amorphous high-κ oxides", "design": {"base": "Hf", "second": "Si", "second_percent": 32, "third": null, "third_percent": 0, "fourth": null, "fourth_percent": 0, "nitrogen": 0}, "nominal_atomic_percent": {"Hf": 22.67, "O": 66.67, "Si": 10.67}, "method": "One cell of this glass, which learned potentials quenched from the melt and DFT then relaxed. One cell's values scatter about the glass's. Springs kept the hot anions from pairing. So fast a quench leaves more disorder than a real glass has, and the composition may really crystallise or unmix. VASP then calculated the cells in r²SCAN+rVV10 at one k-point, without spin. A cell counts as relaxed if no force is over 0.15 eV/Å. A learned potential proposes how the ions follow a strain or a field, and directions in which it slides are pinned. That can leave one cell's modulus a fifth too high. The moduli are Voigt's averages, an upper bound. Neighbours are counted within 1.32 times the cation's usual distance to its three nearest anions, and their means are over the cations. The mean bond length averages each kind of bond's median. The formation energy is from the elements' crystals and molecules, whose runs had their own cutoff and k-meshes, with no correction. The electrons' responses are plain r²SCAN's. The spectrum is of independent electrons on a finer mesh, with the empty bands raised by HSE06's shift. Tauc's line is fitted where α is 30,000 to 200,000 per cm, and no gap is given where it ends well below the cells' lowest transitions. The index is at 633 nm, from ε∞ in a finite field, with that spectrum's dispersion.", "check_against_measurements": {"summary": "Against measurements on dense films and bulk glasses of oxides and oxynitrides, this method's mean error, and its root-mean-square error in a change, were: density 1% low and 5% (45 cases); Young's modulus 18% low and 21% (29 cases); index 1% high and 3% (34 cases); dielectric constant κ 3% low and 37% (76 cases); Tauc gap 13% low and 23% (31 cases, and 1 with no value). Over amorphous materials of all sorts, they were 1% high and 2% for 50 bond lengths, and 1% high and 13% for 53 coordination numbers. No formation energy or thermal conductivity was compared.", "properties": {"density": {"bar": "met", "least_change_taken_as_resolved": "12%"}, "Young's modulus": {"bar": "missed, with an error in a change of 21% (23% among films), against a bar of 11% and 64% for predicting no change", "least_change_taken_as_resolved": "26%"}, "refractive index": {"bar": "missed, with an error in a change of 4.1% among films, against a bar of 3.5% and 19% for predicting no change", "least_change_taken_as_resolved": "7%"}, "dielectric constant κ": {"bar": "missed, with an error in a change of 37% (45% among films), against a bar of 15% and 90% for predicting no change", "least_change_taken_as_resolved": "57%"}, "Tauc gap": {"bar": "missed, with an error in a change of 23%, against a bar of 9% and 39% for predicting no change", "least_change_taken_as_resolved": "26%"}, "mean bond length": {"bar": "missed, with an error in a change of 2.7% among films, against a bar of 2% and 22% for predicting no change", "least_change_taken_as_resolved": "4%"}, "mean coordination number": {"bar": "missed, with an error in a change of 13% (15% among films), against a bar of 10% and 69% for predicting no change", "least_change_taken_as_resolved": "17%"}}}, "atoms_in_the_cell": {"Hf": 23, "O": 66, "Si": 10}, "density_g_per_cm3": 7.388, "youngs_modulus_gpa": 131.92, "mean_coordination": 5.818, "mean_bond_length_angstrom": 2.006, "formation_energy_ev_per_atom": -3.476, "static_dielectric_constant": 14.475, "refractive_index": 1.931, "tauc_gap_ev": 5.647, "bulk_modulus_gpa": 108.638, "shear_modulus_gpa": 50.832, "electronic_dielectric_constant": 3.637, "hse06_gap_between_levels_at_gamma_ev": 5.668, "failures": [], "structure_from_the_learned_potential": {"cubic_cell_side_angstrom": 10.768, "positions_angstrom": {"Hf": [[0.693, 5.605, 9.177], [5.983, 8.849, 4.393], [6.957, 7.096, 2.215], [3.624, 6.283, 3.907], [9.65, 3.457, 6.247], [0.542, 0.658, 5.509], [9.728, 9.818, 8.484], [1.614, 1.751, 8.492], [1.812, 0.229, 2.556], [4.11, 6.326, 10.342], [4.731, 6.96, 7.249], [3.519, 10.013, 5.791], [6.509, 1.139, 5.678], [1.458, 6.883, 1.865], [2.17, 3.269, 4.085], [2.15, 3.575, 0.658], [6.175, 4.906, 4.977], [8.473, 6.321, 7.033], [5.917, 4.21, 1.485], [4.65, 2.024, 9.92], [9.364, 4.716, 1.604], [4.742, 1.405, 2.872], [9.093, 8.913, 5.256]], "O": [[3.929, 8.573, 0.385], [8.975, 8.59, 9.865], [7.881, 2.1, 6.85], [4.759, 5.599, 8.69], [8.563, 8.288, 7.121], [7.834, 8.121, 3.827], [2.789, 8.335, 6.773], [0.241, 4.464, 4.889], [4.952, 4.344, 3.308], [10.281, 10.003, 3.893], [2.122, 5.679, 0.234], [7.669, 4.13, 0.286], [5.63, 8.695, 2.26], [0.222, 7.341, 0.306], [0.931, 1.765, 3.834], [4.789, 0.049, 9.838], [0.254, 2.198, 6.912], [6.511, 6.405, 6.444], [4.708, 0.88, 6.552], [6.792, 2.081, 3.875], [5.563, 2.184, 1.195], [9.289, 8.98, 1.663], [2.619, 3.348, 6.067], [3.548, 6.997, 2.004], [10.445, 6.082, 2.818], [8.248, 0.397, 8.772], [9.3, 1.945, 4.794], [4.231, 4.118, 0.191], [0.361, 3.787, 1.382], [2.584, 1.845, 10.37], [2.125, 0.454, 6.829], [7.465, 10.183, 5.36], [5.227, 10.736, 4.272], [0.124, 0.278, 1.549], [5.703, 6.72, 3.934], [3.692, 2.426, 8.109], [1.347, 3.777, 9.305], [2.391, 6.805, 8.772], [2.044, 10.372, 4.468], [8.825, 3.063, 2.466], [0.388, 8.241, 8.196], [10.23, 5.178, 7.534], [7.759, 5.579, 8.725], [5.468, 3.257, 6.068], [0.322, 0.383, 9.043], [8.868, 3.113, 8.86], [4.167, 5.694, 5.73], [3.851, 8.51, 3.95], [6.402, 2.333, 9.076], [2.016, 8.875, 2.084], [3.801, 10.534, 2.101], [8.408, 0.497, 2.627], [8.139, 4.691, 5.655], [5.184, 8.799, 6.225], [1.584, 6.833, 4.199], [7.382, 5.169, 2.785], [9.904, 6.932, 5.32], [4.847, 8.129, 8.991], [2.627, 9.5, 9.091], [2.376, 4.877, 2.857], [3.816, 2.069, 4.537], [10.09, 10.222, 6.469], [9.82, 5.068, 10.283], [5.745, 6.161, 0.82], [8.532, 6.728, 0.991], [2.824, 2.177, 2.229]], "Si": [[7.82, 1.893, 8.484], [4.119, 9.376, 9.759], [4.009, 2.511, 6.419], [1.974, 8.299, 8.193], [0.156, 6.044, 4.413], [9.479, 7.937, 0.433], [8.402, 1.91, 3.43], [9.713, 10.344, 2.376], [8.42, 4.479, 9.656], [3.849, 8.755, 2.124]]}}, "structure_relaxed_by_dft": {"cubic_cell_side_angstrom": 10.695, "positions_angstrom": {"Hf": [[0.688, 5.657, 9.124], [5.953, 8.859, 4.349], [6.83, 7.025, 2.214], [3.418, 6.615, 4.117], [9.573, 3.455, 6.284], [0.491, 0.681, 5.424], [9.649, 9.681, 8.42], [1.586, 1.707, 8.427], [1.822, 0.347, 2.496], [4.125, 6.252, 10.221], [4.704, 6.834, 7.18], [3.482, 10.034, 5.692], [6.47, 1.153, 5.704], [1.468, 6.864, 1.858], [2.13, 3.36, 4.093], [2.165, 3.554, 0.561], [6.109, 4.802, 4.821], [8.351, 6.271, 6.986], [5.906, 4.102, 1.405], [4.633, 1.952, 9.847], [9.343, 4.696, 1.623], [4.75, 1.58, 2.917], [9.019, 8.85, 5.223]], "O": [[3.888, 8.504, 0.341], [8.863, 8.442, 9.779], [7.872, 2.092, 6.837], [4.81, 5.469, 8.603], [8.459, 8.239, 7.098], [7.753, 8.046, 3.79], [2.706, 8.24, 6.566], [0.245, 4.484, 4.875], [5.028, 3.804, 3.203], [10.17, 9.955, 3.864], [2.176, 5.691, 0.226], [7.676, 4.028, 0.314], [5.583, 8.678, 2.234], [0.214, 7.234, 0.268], [0.913, 1.832, 3.778], [4.817, 10.692, 9.695], [0.237, 2.172, 6.891], [6.45, 6.332, 6.333], [4.705, 0.837, 6.584], [6.824, 2.08, 3.917], [5.557, 2.089, 1.11], [9.268, 8.904, 1.633], [2.574, 3.408, 6.067], [3.518, 7.05, 2.109], [10.345, 6.101, 2.811], [8.193, 0.341, 8.725], [9.297, 1.864, 4.816], [4.203, 4.042, 0.141], [0.476, 3.908, 1.476], [2.561, 1.76, 10.321], [2.103, 0.474, 6.764], [7.416, 10.104, 5.352], [5.233, 0.064, 4.248], [0.117, 0.336, 1.506], [5.549, 6.635, 3.867], [3.639, 2.388, 8.063], [1.34, 3.775, 9.268], [2.487, 6.697, 8.594], [1.976, 10.348, 4.388], [8.861, 3.058, 2.522], [0.392, 8.006, 8.188], [10.139, 5.146, 7.512], [7.688, 5.477, 8.681], [5.417, 3.187, 5.993], [0.336, 0.293, 8.985], [8.893, 3.038, 8.834], [4.113, 5.588, 5.65], [3.806, 8.658, 3.924], [6.386, 2.339, 9.021], [1.979, 8.892, 2.014], [3.795, 10.57, 2.054], [8.342, 0.505, 2.581], [8.045, 4.6, 5.596], [5.103, 8.695, 6.144], [1.394, 7.032, 4.241], [7.26, 5.095, 2.806], [9.706, 6.85, 5.32], [4.879, 7.999, 8.911], [2.661, 9.379, 8.898], [2.429, 5.081, 3.066], [3.637, 1.939, 4.629], [10.111, 10.057, 6.44], [9.785, 5.018, 10.233], [5.684, 6.077, 0.806], [8.445, 6.642, 1.021], [2.835, 2.307, 2.234]], "Si": [[7.801, 1.853, 8.463], [4.128, 9.266, 9.625], [3.931, 2.476, 6.367], [1.978, 8.174, 8.027], [0.086, 6.055, 4.404], [9.392, 7.832, 0.429], [8.402, 1.884, 3.448], [9.654, 10.288, 2.327], [8.403, 4.405, 9.605], [3.806, 8.802, 2.06]]}}, "run_times": ["melt and quench on the learned potential PET-MAD-S 1.6 (with VASP's single points, to correct its pressure), 6 runs (99 to 102 atoms): 3,000 to 7,481 s each on 4 vCPUs (AMD EPYC, Intel Xeon).", "r²SCAN+rVV10 relaxation in VASP, 6 runs (99 to 102 atoms): 316 to 905 s each on 16 vCPUs (AMD EPYC, Intel Xeon).", "r²SCAN response to a field in VASP, 4 runs (99 to 102 atoms): 1,341 to 2,373 s each on 16 vCPUs (AMD EPYC).", "r²SCAN+rVV10 force constants in VASP, 4 runs (99 to 102 atoms): 495 to 919 s each on 16 vCPUs (AMD EPYC, Intel Xeon).", "r²SCAN+rVV10 elastic constants in VASP, 5 runs (99 to 102 atoms): 850 to 1,278 s each on 16 vCPUs (AMD EPYC, Intel Xeon).", "HSE06 levels in VASP, 4 runs (99 to 102 atoms): 126 to 265 s each on 16 vCPUs (AMD EPYC, Intel Xeon).", "r²SCAN optical spectrum in VASP, 4 runs (99 to 102 atoms): 425 to 614 s each on 16 vCPUs (AMD EPYC, Intel Xeon).", "r²SCAN+rVV10 elastic constants in VASP, with no result: 1,111 s on 16 vCPUs (Intel Xeon)."]}